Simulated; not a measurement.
{"formula": "CaMnN3", "space_group": "Cmcm", "property": "orbital make-up of the electronic states", "method": {"name": "r²SCAN, with Löwdin's projections of the states", "program": "our DFT code", "known_error": "In our tests on 61 crystals, our DFT code and VASP agreed within 0.05 eV on a centre and 1 point on a share nine times in ten, but another choice of orbitals often changes a share by 10 to 60% of itself, and typically moves a centre by 0.1 eV, or by 0.3 for an early metal's d and 0.7 for a metal's p."}, "notes": ["Our DFT code projects the states on free atoms' orbitals, made orthogonal by Löwdin's method, and our own script averages over energy, so counts and shares are approximate.", "A shell's centre is the mean energy of the middle 80% of its filled states, over all its element's atoms, and its marks are the means around their 10% and 90% points. Its count includes its share of the bonds, so a formally empty shell has one too.", "What a shell has below the lowest energy that is counted, as in the 2s bands of N, O and F, is left out, so its count can be short.", "Energies are from the Fermi level, and states are counted down to −12 eV. A shell may have gaps between its marks, so its centre is a mean and needn't be a level. Weight in a distant band can pull a mark far out, and the centre too.", "Densities of states are of both spins, and are converged to about 5%, except beside narrow peaks and in dips. Those at the Fermi level are averaged over about 0.1 eV, so beside a steep edge they take in its tail.", "The rest of the states lies in shells that aren't named, such as most elements' outer s, or in no orbital, as between the atoms. Most metals' empty p shells aren't projected on, so their neighbours' counts and shares take in part of that weight.", "The empty d shell of Ca is projected on for the shares, and not for the counts.", "The d shell of Ca is wide enough to take in part of the neighbours' states, so its weight at the Fermi level can be too high.", "The remaining notes are on the crystal's structure and ground state.", "r²SCAN can give a metal moments that are too large, or that the real one lacks, and can choose the wrong order."], "caution": "The crystal's structure or ground state is in some doubt; see the notes after the results.", "structure": {"cell": {"a": 3.996, "b": 11.391, "c": 5.539}, "sites": [["Ca", "4c", 0, 0.3782, 0.25], ["Mn", "4c", 0, 0.0954, 0.25], ["N", "4a", 0, 0, 0], ["N", "8g", 0.1565, 0.6992, 0.25]], "relaxed_in": "r²SCAN", "starting_structure": "a calculated one from the Alexandria database"}, "values": {"filled_shells": {"Mn 3d": {"electrons_per_atom": 5.4, "centre_eV": -3.15, "lower_mark_eV": -6.7, "upper_mark_eV": -0.6}, "N 2p": {"electrons_per_atom": 3.8, "centre_eV": -5.4, "lower_mark_eV": -8.1, "upper_mark_eV": -1.4}}, "states_at_the_fermi_level_per_eV_per_atom": 0.29, "mean_states_per_eV_per_atom_in_ranges_from_the_fermi_level": {"−1.5 to 0 eV": 0.41, "−0.3 to 0 eV": 0.31, "0 to 0.3 eV": 0.3, "0 to 1.5 eV": 0.29}, "shares_at_the_fermi_level_percent": {"Mn 3d": 45, "N 2p": 43, "Ca 3d": 5, "the rest": 7}, "states_at_the_fermi_level_per_eV_per_atom_of_its_element": {"Ca 3d": 0.074, "Mn 3d": 0.64, "N 2p": 0.21}}, "ground_state": {"method": "r²SCAN", "program": "our DFT code", "energy_above_hull_meV_per_atom": 159, "magnetic_order": "antiferromagnetic"}, "notes_on_the_results": {"notes": ["Within 1.5 eV of the Fermi level the density of states, per eV and atom and averaged over about 0.1 eV, is highest (0.62) at the lower end of that range. Within 1.5 eV of the Fermi level it is lowest (0.068) at +0.70 eV.", "The remaining notes are on the crystal's structure and ground state.", "Without a U, r²SCAN may turn an insulating nitride with moments into a metal: in our tests HSE06 opened a gap of over 0.3 eV in 12 of 40 such metals."]}, "run_times": {"this_property": ["Our DFT code, r²SCAN single point with density of states, 2 runs (10 atoms, 700 k-points, 3,468-point k-mesh for the density of states, spin-polarised): 2.0 to 2.5 min each on 16 vCPUs (AMD EPYC).", "Of these, the runs added for the analysis of the shells (methods run: r²SCAN) used 40 vCPU-minutes.", "Of these, the runs added for the analysis of the Fermi level (methods run: r²SCAN) used 31 vCPU-minutes.", "A calculation may also rest on runs that weren't added for it."]}}